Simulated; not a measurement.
{"formula": "MnIr4Al3", "space_group": "I4/mmm", "property": "magnetic moments under pressure", "method": {"name": "r²SCAN, from cells of slightly less and more volume with the shape and atoms relaxed, at 0 K", "program": "dft", "known_error": "In our tests of r²SCAN on three strongly magnetic metals, the net moment's fall with pressure was within 12% of the measured one in two of them, but three times too small in YFe₂, and in 29 crystals whose d ln m/d ln V was 1 or more, another meta-GGA found no magnetic order in half, and typically differed by a factor of two in the rest."}, "notes": ["The values leave out spin–orbit coupling.", "The remaining notes are on the crystal's structure and ground state.", "A non-collinear magnetic order, of which none was calculated, may be lower.", "r²SCAN can give a metal moments that are too large, or that the real one lacks, and can choose the wrong order."], "caution": "The crystal's structure or ground state is in some doubt; see the notes after the results.", "structure": {"cell": {"a": 4.243, "c": 12.065}, "sites": [["Mn", "2a", 0, 0, 0], ["Ir", "8g", 0, 0.5, 0.1272], ["Al", "2b", 0, 0, 0.5], ["Al", "4e", 0, 0, 0.2487]], "relaxed_in": "r²SCAN", "starting_structure": "a guess, made by putting other elements into another crystal's structure, and relaxing or resizing it with learned potentials"}, "values": {"log_moment_slope_with_log_volume": 0.39, "hydrostatic_bulk_modulus_GPa": 242}, "ground_state": {"method": "r²SCAN", "program": "dft", "energy_above_hull_meV_per_atom": 3, "magnetic_order": "antiferromagnetic", "kind_of_order_is_decided_in_this_method": false}, "notes_on_the_results": {"notes": ["With 2% less and more volume (steps of 0.02 in ln V), and the shape and atoms relaxed, in the same magnetic order, the pressure changes by +5.07 and −4.62 GPa, which is a bulk modulus of 242 GPa. Each 1% of volume changes a by 0.32% and c by 0.35%.", "The integral of the spin density's size, which is 0.61 μB per atom, changes by −0.79% when squeezed and by +0.78% when stretched, so d ln m/d ln V is 0.39.", "The remaining notes are on the crystal's structure and ground state.", "The magnetic order is undecided, since the lowest states are too close to rank with confidence.", "In its magnetic order, a distortion shifts atoms by up to 0.01 Å, which is averaged out in the structure that is given."]}, "run_times": {"this_property": ["r²SCAN relaxation in a fixed cell, 7 runs (32 atoms, 225 k-points, spin-polarised): from 1.9 min (1 step) to 5.0 min (3 steps) on 16 vCPUs (Intel Xeon), summing to 22 min."]}}